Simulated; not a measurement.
{"formula": "ZrNiBi", "space_group": "F-43m", "property": "plasma frequency and Fermi velocity", "method": {"name": "r²SCAN", "program": "The DFT code and BoltzTraP2 26.3.1", "known_error": "In our tests on 28 metals, its plasma frequencies missed the measured ones by 13% in the median and were mostly too high, most of all in the magnets Fe and FeSn, at 1.7 and 2.6 times the measured."}, "notes": ["BoltzTraP2 interpolated the bands from 120 irreducible k-points. The sums over the Fermi surface are at 300 K, without spin–orbit coupling. The plasma frequency is Drude's, unscreened. All electrons are taken to have one mean free path λ, which isn't calculated. Correlations that make electrons heavier are left out.", "The remaining notes are on the crystal's structure and ground state.", "A real form can lie above another if it is made at high pressure or temperature. DFT can also misrank two forms, as r²SCAN puts rutile above anatase, and hcp Co above bcc."], "structure": {"cell": {"a": 6.24}, "sites": [["Zr", "4a", 0, 0, 0], ["Ni", "4c", 0.25, 0.25, 0.25], ["Bi", "4b", 0.5, 0.5, 0.5]], "relaxed_in": "r²SCAN", "starting_structure": "a calculated one from the Materials Project"}, "values": {"plasma_frequency_eV": 4.24, "rms_fermi_velocity_1e5_m_per_s": 4.51, "resistivity_times_mean_free_path_1e-16_ohm_m2": 13.0}, "ground_state": {"method": "r²SCAN", "program": "dft", "energy_above_hull_meV_per_atom": 87, "magnetic_order": "none"}, "notes_on_the_results": {"notes": ["The remaining notes are on the crystal's structure and ground state.", "Another structure of this formula, one from Alexandria in space group Pmma, lies 43 meV per atom below the crystal."]}, "run_times": {"this_property": ["r²SCAN single point with band energies, 3 runs (3 atoms, 9×9×9 k-mesh): from 6 s (bands at 56 k-points) to 13 s (bands at 320 k-points) on 4 vCPUs (AMD EPYC), summing to 27 s.", "BoltzTraP2, band interpolation and Boltzmann transport, 2 runs (3 atoms, 3 bands): 4 s (56 irreducible k-points) and 5 s (120 irreducible k-points) on 4 vCPUs (AMD EPYC).", "Together these used 2.4 vCPU-minutes."]}}